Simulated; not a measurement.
{"formula": "Mn2Pd6Sn", "space_group": "P-1", "property": "electric field gradients and quadrupole couplings", "method": {"name": "r²SCAN", "program": "our DFT code", "known_error": "In our tests on 74 crystals, none a known magnet or with a U, 83 quadrupole couplings lay typically 10% from the measured ones, but small ones can be far off, and in four salts with nearly degenerate d orbitals Fe's Mössbauer splittings were mostly 1.6 to 3 times too large."}, "notes": ["The gradients are for atoms at rest. Vzz is the tensor's principal value of largest size. A coupling is the size of eQVzz/h, for the isotope's tabulated quadrupole moment Q (Stone, IAEA, INDC(NDS)-0833, 2021). A site's number counts its element's sites in the structure's order.", "Spin–orbit coupling is left out, which can move the gradients at and beside Sn. In our tests it moved some heavy elements' by next to nothing, and Bi's in Bi₂Se₃ by over half.", "The gradients are those of the magnetic state, whose order, uneven filling of the orbitals or slight distortion can give a site a gradient or an asymmetry that the structure's symmetry forbids. Where it makes a site's atoms differ, the largest is given. An NQR line leaves out the hyperfine field of that order, which would split it.", "The remaining notes are on the crystal's structure and ground state.", "r²SCAN can give a metal moments that are too large, or that the real one lacks, and can choose the wrong order."], "caution": "Some of these results are doubtful; see the notes after them.", "structure": {"cell": {"a": 4.686, "b": 4.918, "c": 6.439, "alpha": 73.06, "beta": 78.8, "gamma": 83.42}, "sites": [["Mn", "2i", 0.3381, 0.6613, 0.3407], ["Pd", "2i", 0.1117, 0.5465, 0.771], ["Pd", "2i", 0.2189, 0.1187, 0.5568], ["Pd", "2i", 0.447, 0.2152, 0.1118], ["Sn", "1a", 0, 0, 0]], "relaxed_in": "r²SCAN", "starting_structure": "a calculated one from the Alexandria database"}, "values": {"sites": {"Mn": {"Vzz_1e21_V_per_m2": 1.69, "asymmetry": 0.78, "Vzz_axis": "along its bonds to Mn and Sn", "isotope": "55Mn", "quadrupole_coupling_size_MHz": 13.5, "highest_NQR_line_MHz": 3.71}, "Pd1": {"Vzz_1e21_V_per_m2": 2.04, "asymmetry": 0.48, "isotope": "105Pd", "quadrupole_coupling_size_MHz": 32.5, "highest_NQR_line_MHz": 9.37}, "Pd2": {"Vzz_1e21_V_per_m2": 2.23, "asymmetry": 0.51, "isotope": "105Pd", "quadrupole_coupling_size_MHz": 35.7, "highest_NQR_line_MHz": 10.2}, "Pd3": {"Vzz_1e21_V_per_m2": 2.65, "asymmetry": 0.25, "isotope": "105Pd", "quadrupole_coupling_size_MHz": 42.3, "highest_NQR_line_MHz": 12.5}, "Sn": {"Vzz_1e21_V_per_m2": -3.94, "asymmetry": 0.54}}}, "ground_state": {"method": "r²SCAN", "program": "our DFT code", "energy_above_hull_meV_per_atom": 50, "magnetic_order": "antiferromagnetic"}, "notes_on_the_results": {"notes": ["By Löwdin's projections, Mn's d orbitals hold 5.41 electrons, and dxy + dx²−y² − (dxz + dyz)/2 − dz² is +0.01, with z along the axis of Vzz. These counts move charge from anions to cations, so they compare only between sites with like neighbours, and to about 0.03 electron. A positive imbalance makes Vzz more positive, but uneven p orbitals, which aren't counted, often outweigh it.", "The gradient at Pd1, Pd2 and Pd3 is what is left of large parts that cancel. In our repeats of gradients over 0.3 × 10²¹ V/m² that passed our other checks, our DFT code's and VASP's sizes differed by over a quarter at 3 of 36 sites of Pd and 12 of 55 of Pt.", "At Pd1, Pd2, Pd3 and Sn, a coarser mesh of k-points may change the gradient by up to a quarter, or by 0.04 × 10²¹ V/m² where it is small."]}, "run_times": {"this_property": ["Our DFT code, r²SCAN single point with electric field gradients, 2 runs (18 atoms, spin-polarised): 77 s (336 k-points) and 5.4 min (720 k-points) on 16 vCPUs (AMD EPYC).", "Our DFT code, r²SCAN single point (18 atoms, 384 k-points, spin-polarised): 2.2 min on 16 vCPUs (AMD EPYC).", "Together these used 2.4 vCPU-hours."]}}